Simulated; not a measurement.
{"material": "amorphous SiO₂/largely crystalline HfO₂ with an oxide layer of 75% Nb and 25% Dy", "family": "dipole layers between amorphous silica and largely crystalline hafnia", "design": {"dopant": "Dy", "codopant": "Nb", "share": 75}, "added_cations_1e14_per_cm2": {"Dy": 1.81, "Nb": 5.44}, "method": "Learned potentials made this structure. NEP89 quenched the two films, and PET-MAD relaxed them, and then, with every mass set to 25 u, melted the middle of the stack at 5000 K, held it at 3200 K for 4.5 ps, cooled it to 1400 K in 9 ps and then to 100 K, and relaxed it. r²SCAN in our DFT code at 500 eV (PAW, Γ point, dipole correction) then relaxed it for up to 12 steps, towards 0.12 eV/Å. Atoms tagged 0 stayed where the potentials put them, and those tagged 2 moved as one body. The undoped stacks' and crystalline oxides' values were calculated beforehand in our DFT code, with the same PAW files. A threshold shift is the vacuum step of a blank, which is the same stack with a layer of HfO₂, less this stack's. The learned potential is poor for open 4f shells, so it melted Y in place of Dy, and only the DFT relaxation tells the two apart. There Dy is trivalent, with its 4f electrons held in the core, so their levels are left out of the gap.", "check_against_measurements": "This method missed its check: for six elements, differences between mean shifts were 0.32 V off, where 0.25 was allowed and predicting no change gives 0.44. That supports a large change's direction, and not its size. The other quantities are unchecked. Measured with Dy alone, in other stacks: about −0.25 V from a 1 nm cap, of which an unknown share reached the interface (Van Elshocht et al., Journal of Vacuum Science and Technology B 27, 209, 2009). No measured shift was compared for Nb.", "limits": "There is no silicon channel, gate metal or fixed charge, and the layer was put at the interface by hand. The potentials have no explicit long-range electrostatics. PET-MAD's energies favour large dipoles more than r²SCAN's do, so it probably exaggerates differences between layers. The slab's free faces can set its gap. The melt's height is fixed by an assumed volume for each oxide, which the added thickness mostly repeats.", "note": "This is one small glass. Its step scatters from glass to glass by 0.6 to 1.2 V, depending on the layer, so only the mean of many is a prediction. A state's shares are as our DFT code divides it among the atoms, and another division would give other shares.", "caution": "Some of these results are doubtful; see the notes after them.", "zero_of_the_shifts": "The blank only adds HfO₂ to HfO₂, which should shift nothing, yet its vacuum step lies 0.26 ± 0.05 V from that of the stack with no layer, for an unknown cause. So the zero of these shifts is unsure by about that much, and those from the blank were mostly more negative than the measured ones. This layer's mean shift is negative from the blank and positive from the stack with no layer, so the calculation doesn't show which way it moves a threshold.", "threshold_shift_of_all_cells_V": {"mean": -0.151, "standard_error": 0.07, "cells": 128, "mean_from_the_stack_with_no_layer": 0.113}, "r2SCAN": {"vacuum_step_hafnia_less_silica_eV": 0.091, "slab_gap_eV": 2.478, "highest_filled_state_shares": {"O": 0.95, "Si": 0.0, "Hf": 0.05, "Nb": 0.0, "Dy": 0.0}, "lowest_empty_state_shares": {"O": 0.31, "Si": 0.0, "Hf": 0.06, "Nb": 0.64, "Dy": 0.0}, "threshold_shift_V": -0.839, "largest_force_left_eV_per_angstrom": 0.108, "dopants": {"Dy": {"effective_coordination_number": 4.64, "oxygen_bond_angstrom": 2.228, "share_of_its_oxygens_on_Si": 0.6, "share_of_its_oxygens_on_Hf": 0.3}, "Nb": {"effective_coordination_number": 4.63, "oxygen_bond_angstrom": 1.922, "share_of_its_oxygens_on_Si": 0.15, "share_of_its_oxygens_on_Hf": 0.65}}, "Si_O_Si_bridges": 42, "oxygens_on_one_Si": 12, "O_O_bonds": 0}, "structure_from_the_learned_potentials": {"cell_angstrom": [10.5, 10.5, 29.0], "elements": "O Si Si O Si Si O O O O O O O O Si Si O Si O O Si O Si O O O O O O O O O Si Si Si Si O Si O O O O O O O O O Si Si Si O O Si O Si Si Si O O Si O Si O O O O O O O O Si O O O O Hf O Hf Hf O O Hf O O Hf O O O O O O O O O Hf O O O O Hf Hf O Hf Hf Hf O O Hf O Hf O O Hf Hf Hf O Hf O Hf Hf O Hf O O O O O O O O O O O O Hf O O Hf O O Hf Hf O O O O Nb O Nb O O O O Nb O O Dy O O O Nb O O O O O O Dy Nb Nb", "tags": "00111101010010011110101010000111100000111001111110000100010111100000100121211221211121122222111212121221122221222221121211111112212111122221121211111111111111111111111111", "positions_angstrom": [[3.792, 8.636, 7.466], [7.759, 6.128, 5.733], [9.841, 1.044, 9.207], [5.372, 8.501, 12.561], [10.424, 8.768, 8.677], [1.682, 10.038, 10.767], [2.529, 9.743, 5.537], [4.07, 4.992, 9.588], [0.84, 8.974, 7.34], [9.658, 7.384, 8.679], [9.82, 1.981, 7.869], [0.315, 0.647, 5.849], [0.941, 8.733, 9.97], [5.934, 2.507, 5.443], [5.158, 8.145, 8.207], [6.43, 1.573, 13.816], [9.707, 6.725, 11.575], [3.062, 1.302, 8.927], [4.288, 2.22, 16.365], [5.305, 6.587, 7.825], [2.999, 4.101, 10.445], [7.894, 6.068, 7.344], [4.943, 5.237, 12.021], [7.062, 10.428, 5.397], [6.546, 0.344, 10.083], [6.581, 5.103, 5.285], [7.075, 1.338, 7.595], [5.059, 8.904, 5.16], [7.426, 7.683, 5.324], [5.014, 8.386, 9.814], [2.825, 8.744, 11.478], [6.814, 1.613, 12.234], [7.781, 0.803, 11.229], [0.003, 4.905, 5.872], [1.467, 10.311, 6.622], [2.9, 5.617, 5.666], [6.392, 8.9, 7.465], [5.436, 4.038, 5.75], [3.932, 3.95, 11.802], [4.012, 6.562, 11.56], [8.701, 1.659, 10.205], [0.161, 3.307, 5.719], [8.515, 2.015, 5.546], [8.908, 4.23, 12.784], [1.834, 4.27, 15.72], [0.735, 0.813, 9.972], [2.823, 2.756, 9.546], [10.049, 0.16, 13.005], [6.055, 0.905, 8.702], [7.073, 1.446, 5.976], [10.377, 5.223, 7.471], [4.625, 1.343, 8.174], [3.629, 8.592, 5.83], [8.704, 5.121, 9.671], [6.535, 8.962, 5.826], [9.963, 1.967, 6.249], [4.356, 5.309, 8.09], [9.788, 1.755, 13.134], [9.2, 5.596, 5.151], [4.221, 0.844, 15.477], [3.08, 0.198, 10.101], [4.346, 8.154, 11.334], [9.381, 10.02, 8.759], [1.372, 5.433, 5.198], [4.016, 4.548, 5.079], [2.956, 5.472, 7.292], [5.168, 4.098, 7.366], [2.117, 0.875, 7.696], [0.919, 10.207, 12.217], [3.246, 7.139, 5.258], [9.157, 5.873, 8.324], [4.817, 1.358, 14.031], [4.248, 7.49, 23.921], [2.24, 6.987, 19.286], [0.751, 10.304, 23.876], [5.946, 8.813, 19.303], [1.55, 9.17, 17.559], [0.75, 3.684, 22.386], [4.251, 8.936, 22.399], [6.108, 2.635, 19.095], [6.002, 5.099, 21.904], [6.044, 4.97, 19.504], [0.762, 9.29, 20.089], [7.86, 5.649, 18.184], [4.25, 3.684, 22.388], [1.085, 1.386, 17.777], [6.853, 3.046, 14.454], [6.002, 10.349, 21.914], [0.75, 5.05, 23.861], [7.748, 10.304, 23.875], [7.752, 5.051, 23.861], [2.5, 5.098, 21.905], [7.765, 8.877, 20.272], [4.614, 7.524, 15.236], [2.355, 5.008, 19.736], [7.748, 2.246, 23.917], [8.894, 1.186, 19.754], [7.748, 7.491, 23.92], [4.112, 8.925, 18.058], [5.999, 6.346, 23.491], [3.415, 8.637, 16.295], [4.248, 2.244, 23.919], [0.75, 8.938, 22.401], [0.443, 0.157, 16.338], [7.293, 10.167, 16.466], [2.501, 2.57, 22.104], [9.5, 7.823, 22.109], [7.75, 8.937, 22.4], [9.499, 10.35, 21.919], [4.193, 2.66, 18.379], [5.999, 7.823, 22.108], [2.499, 10.35, 21.917], [9.499, 6.345, 23.491], [9.498, 1.103, 23.5], [2.5, 6.346, 23.491], [0.678, 4.125, 20.306], [9.479, 5.068, 19.6], [0.75, 2.246, 23.916], [9.359, 9.808, 19.61], [5.999, 1.099, 23.498], [9.375, 3.404, 18.271], [0.652, 3.236, 17.207], [5.207, 10.17, 16.018], [7.078, 8.243, 17.569], [6.764, 0.112, 18.404], [9.365, 9.938, 17.456], [7.811, 4.075, 20.219], [9.499, 2.571, 22.106], [4.254, 10.302, 23.873], [2.466, 3.651, 18.256], [4.251, 5.05, 23.861], [4.259, 9.053, 20.391], [7.811, 1.749, 16.781], [3.486, 1.052, 19.217], [2.711, 9.824, 19.474], [9.501, 5.098, 21.904], [5.998, 2.571, 22.105], [7.749, 3.685, 22.387], [2.5, 7.824, 22.109], [4.189, 4.114, 20.132], [8.998, 3.013, 14.435], [2.5, 1.101, 23.499], [0.607, 5.362, 18.08], [0.75, 7.49, 23.92], [9.797, 7.188, 19.254], [7.481, 6.732, 12.933], [6.198, 7.444, 14.036], [8.721, 10.227, 12.011], [0.803, 7.389, 18.152], [6.365, 5.132, 11.281], [1.184, 6.292, 13.699], [5.18, 4.526, 17.659], [7.39, 8.39, 15.156], [0.832, 5.773, 15.374], [10.238, 10.049, 14.506], [5.712, 6.843, 19.474], [1.347, 6.825, 11.563], [6.886, 5.886, 15.551], [10.358, 2.041, 15.712], [9.754, 4.586, 15.494], [7.982, 6.822, 16.73], [7.358, 0.526, 14.576], [9.884, 7.092, 16.452], [1.992, 7.037, 16.387], [5.141, 5.511, 13.619], [2.777, 0.031, 15.534], [1.669, 4.916, 10.704], [5.266, 4.339, 15.5], [8.343, 5.507, 11.597], [7.828, 2.13, 18.581]]}, "structure_after_r2SCAN": {"cell_angstrom": [10.5, 10.5, 29.0], "elements": "O Si Si O Si Si O O O O O O O O Si Si O Si O O Si O Si O O O O O O O O O Si Si Si Si O Si O O O O O O O O O Si Si Si O O Si O Si Si Si O O Si O Si O O O O O O O O Si O O O O Hf O Hf Hf O O Hf O O Hf O O O O O O O O O Hf O O O O Hf Hf O Hf Hf Hf O O Hf O Hf O O Hf Hf Hf O Hf O Hf Hf O Hf O O O O O O O O O O O O Hf O O Hf O O Hf Hf O O O O Nb O Nb O O O O Nb O O Dy O O O Nb O O O O O O Dy Nb Nb", "tags": "00111101010010011110101010000111100000111001111110000100010111100000100121211221211121122222111212121221122221222221121211111112212111122221121211111111111111111111111111", "positions_angstrom": [[3.792, 8.636, 7.466], [7.759, 6.128, 5.733], [9.825, 1.065, 9.201], [5.3, 8.696, 12.47], [10.4, 8.791, 8.665], [1.631, 10.097, 10.796], [2.529, 9.743, 5.537], [4.066, 4.991, 9.578], [0.84, 8.974, 7.34], [9.657, 7.393, 8.657], [9.82, 1.981, 7.869], [0.315, 0.647, 5.849], [0.909, 8.798, 9.957], [5.934, 2.507, 5.443], [5.158, 8.145, 8.207], [6.415, 1.982, 13.582], [9.72, 6.789, 11.439], [3.061, 1.317, 8.925], [4.431, 2.522, 16.148], [5.305, 6.587, 7.825], [2.988, 4.118, 10.45], [7.894, 6.068, 7.344], [4.948, 5.388, 11.869], [7.062, 10.428, 5.397], [6.543, 0.388, 10.087], [6.581, 5.103, 5.285], [7.075, 1.338, 7.595], [5.059, 8.904, 5.16], [7.426, 7.683, 5.324], [4.997, 8.497, 9.776], [2.763, 8.838, 11.478], [6.816, 1.998, 12.004], [7.747, 0.982, 11.174], [0.003, 4.905, 5.872], [1.467, 10.311, 6.622], [2.9, 5.617, 5.666], [6.392, 8.9, 7.465], [5.436, 4.038, 5.75], [3.935, 4.079, 11.803], [3.989, 6.686, 11.391], [8.683, 1.757, 10.117], [0.161, 3.307, 5.719], [8.515, 2.015, 5.546], [8.899, 4.414, 12.8], [2.193, 4.66, 15.509], [0.702, 0.854, 9.988], [2.85, 2.769, 9.55], [9.95, 0.326, 12.959], [6.053, 0.933, 8.706], [7.073, 1.446, 5.976], [10.377, 5.223, 7.471], [4.625, 1.343, 8.174], [3.629, 8.592, 5.83], [8.721, 5.086, 9.638], [6.535, 8.962, 5.826], [9.963, 1.967, 6.249], [4.356, 5.309, 8.09], [9.753, 1.932, 12.995], [9.2, 5.596, 5.151], [4.322, 1.17, 15.223], [3.042, 0.24, 10.114], [4.287, 8.287, 11.273], [9.365, 10.043, 8.743], [1.372, 5.433, 5.198], [4.016, 4.548, 5.079], [2.956, 5.472, 7.292], [5.168, 4.098, 7.366], [2.117, 0.875, 7.696], [0.834, 10.283, 12.238], [3.246, 7.139, 5.258], [9.157, 5.873, 8.324], [4.806, 1.724, 13.76], [4.437, 7.866, 23.59], [2.418, 7.332, 18.969], [0.94, 10.68, 23.545], [6.13, 9.14, 18.967], [1.797, 9.53, 17.321], [0.939, 4.06, 22.055], [4.44, 9.312, 22.068], [6.431, 3.149, 18.477], [6.191, 5.475, 21.573], [6.239, 5.341, 19.204], [0.959, 9.593, 19.8], [7.991, 5.98, 17.893], [4.438, 4.06, 22.057], [1.052, 1.679, 17.688], [6.854, 3.36, 14.339], [6.191, 10.725, 21.583], [0.938, 5.426, 23.53], [7.936, 10.68, 23.544], [7.941, 5.427, 23.53], [2.689, 5.474, 21.574], [7.941, 9.317, 19.916], [4.788, 7.692, 15.148], [2.557, 5.354, 19.413], [7.936, 2.622, 23.586], [8.987, 1.592, 19.451], [7.936, 7.867, 23.588], [4.329, 9.274, 17.77], [6.188, 6.722, 23.16], [3.614, 8.978, 16.037], [4.437, 2.62, 23.588], [0.939, 9.314, 22.07], [0.666, 0.488, 16.155], [7.578, 10.438, 16.006], [2.689, 2.945, 21.773], [9.689, 8.199, 21.778], [7.939, 9.313, 22.069], [9.687, 10.726, 21.588], [4.398, 2.994, 18.147], [6.188, 8.199, 21.777], [2.688, 10.726, 21.586], [9.688, 6.721, 23.16], [9.687, 1.478, 23.169], [2.688, 6.722, 23.16], [0.874, 4.486, 19.968], [9.646, 5.385, 19.295], [0.939, 2.622, 23.584], [9.58, 10.224, 19.375], [6.188, 1.475, 23.167], [9.549, 3.733, 17.928], [0.875, 3.547, 16.96], [5.315, 10.455, 15.672], [7.243, 8.606, 17.241], [7.01, 0.599, 17.87], [9.602, 10.172, 17.28], [7.984, 4.487, 19.952], [9.688, 2.947, 21.774], [4.443, 10.678, 23.542], [2.634, 3.895, 18.016], [4.44, 5.426, 23.53], [4.46, 9.386, 20.074], [8.402, 1.996, 16.204], [3.718, 1.362, 18.912], [2.9, 10.149, 19.197], [9.689, 5.474, 21.572], [6.187, 2.946, 21.774], [7.937, 4.061, 22.055], [2.689, 8.2, 21.778], [4.392, 4.407, 19.846], [9.148, 3.154, 14.429], [2.688, 1.477, 23.168], [0.837, 5.71, 17.744], [0.939, 7.866, 23.589], [9.968, 7.468, 18.987], [7.463, 6.973, 12.632], [6.265, 7.658, 13.84], [8.639, 10.382, 11.968], [0.951, 7.75, 17.877], [6.361, 5.21, 11.133], [1.312, 6.554, 13.506], [5.167, 5.008, 17.432], [7.56, 8.639, 14.831], [1.04, 6.049, 15.199], [10.008, 10.314, 14.511], [5.933, 7.228, 19.182], [1.341, 6.882, 11.392], [7.03, 6.149, 15.278], [10.912, 2.36, 15.344], [10.036, 4.76, 15.367], [8.119, 7.134, 16.436], [7.3, 0.818, 14.223], [10.006, 7.367, 16.189], [2.107, 7.446, 16.109], [5.178, 5.805, 13.424], [2.864, 0.384, 15.315], [1.642, 4.911, 10.651], [5.228, 4.699, 15.318], [8.344, 5.589, 11.53], [8.064, 2.358, 18.078]]}, "notes_on_the_results": {"known_limit": "Where our DFT code holds a lanthanide's 4f shell in the core, it uses pslibrary's PAW files with an added f projector. That projector was set by agreement with VASP, so a repeat in VASP isn't wholly independent. "}, "run_times": ["melt and quench of 2 cells with the learned potential PET-MAD, 64 runs (170 atoms): 2,602 to 6,623 s each on 4 vCPUs (AMD EPYC, Intel Xeon).", "r²SCAN relaxation in our DFT code, 128 runs (170 atoms): 112 to 731 s each on 16 vCPUs (AMD EPYC, Intel Xeon).", "HSE06 single point in our DFT code, 4 runs (170 atoms): 587 to 910 s each on 16 vCPUs (AMD EPYC, Intel Xeon)."]}